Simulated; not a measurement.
{"material": "amorphous Al₃O₃N", "defect": "interstitial Ag", "method": "These results are calculated by density functional theory, in the hybrid HSE06 unless a key names another functional. The film is modelled by 6 periodic cells, with no surface, which were chosen from 12 for a low energy and a wide gap. First the learned potential PET-MAD-S 1.6 quenched them from the melt at about 60 K/ps, with springs to keep hot anions from pairing. r²SCAN then aged each by keeping whichever of over 100 local disturbances lowered it, and r²SCAN+rVV10 relaxed it to zero stress. Plain r²SCAN then relaxed its atoms once more. Each site is a random hollow of a cell. The film only relaxes about the defect, and isn't melted or annealed with it, so an impurity that was there during growth may be bonded otherwise. The search can move the defect by a bond or more, and to another place at each charge. Our plane-wave PAW DFT code relaxed each charge at fixed volume and spin, first in r²SCAN (500 eV) from distorted starts and from the neighbouring charges' structures, and then in HSE06 (450 eV) from the best of those, and at some sites also from the bond that two holes make in the cell with nothing added, at the k-point (¼, ¼, ¼), with Γ too for the band edges. Spin–orbit coupling and zero-point motion are left out. Charged cells have Kumagai and Oba's correction, and vertical levels that of Gake et al., both in our own code, with the film's dielectric constants from perturbation theory in r²SCAN, at Γ in one to three of its cells. A carrier that is trapped away from the defect gets a point charge of its own, even in a neutral cell. Where such a neutral has one pair and no spin, the defect's point charge is shifted by the dipole of the ions' moves. With a distant carrier the correction is rough, and can be off by more than the error stated below.", "known_error": "In our tests, mostly on vacancies, H and main-group guests in oxides and nitrides, a site's thermodynamic level in HSE06 moved by 0.05 eV in VASP at the same structures (root mean square), by 0.2 in a cell four times as large, and by 0.2 with 60% more starts, which moved a mean of six sites by 0.1. Most hardly moved, and a few by 1 eV or more. Those starts moved HSE06's vertical levels by 0.4 eV, and formation energies in both HSE06 and r²SCAN by 0.2, apart from two sites in Si₃N₄. Where we compared them, HSE06's gaps of such cells lay from about 1.5 eV under measured ones (SiO₂ and AlN) to about 1 over (Nb₂O₅), so whether a level near an edge is in a real film's gap isn't settled.", "check_against_measurements": "We found no measured level of an identified defect in an amorphous nitride. In HSE06, eleven vertical levels in amorphous oxides were 0.9 eV from measured absorption, photoemission and detrapping energies (root mean square), which misses our bar of 0.6, though an absorption also has the attraction that these leave out. The error in a change was 1.2 eV, against 2.1 for predicting none. HSE06's thermodynamic levels in two silicate glasses failed against redox potentials in melts: under 80% of pairs were in order, and changes were worse than predicting none. A melt compensates each charge and these cells don't, and the errors follow the defect's charge, by about 1 eV for each unit.", "definitions": "A level is the Fermi level at which two relaxed charges are equal in energy, whatever barrier lies between them. A vertical level keeps the atoms of its first charge, and has no attraction between electron and hole. Each method's edges are its own highest filled and lowest empty levels of the same cell with nothing added. They can be tail states, and they and the film's own traps can lie on the miscoordinated atoms that a fast quench leaves. U is the level at which a charge gains an electron less that at which it loses one. It is given only at sites where every carrier is on or beside the defect, and the spin on the Ag changes in both steps with no bond between anions made or broken, so its mean needn't be the difference of the mean levels. A carrier counts as spread if under about half of it lies in a sphere of 15 atoms' volume. So small a cell can't hold a shallow, hydrogen-like state. A state with no unpaired electron is spin-restricted. Each method has its own state of each charge, which is the lowest that it found before any correction, except that one with a spread carrier has to be 0.7 eV lower to count, and one with a carrier trapped elsewhere 0.5 eV. Charges that weren't tried can be lower, as the film itself can trap further carriers. A bond is any contact within 0.45 Å of the covalent radii's sum that no third atom bridges at over 80°. But two cations, or two anions, that have two N or O neighbours in common count as bonded only if they share a filled orbital near the gap. Formation energies have the Fermi level at the method's own valence edge, and exchange atoms with fcc Ag. They leave out what the glass itself gained, where undoing the defect shows a gain. If the Ag held all the change, its formal valence would be the charge. An atom's spin or share is that in its Voronoi cell. Where a state lists contacts between the film's cations, two that have an N or O neighbour in common appear only if they share a filled orbital near the gap. A real bond can be missing from that list.", "charges_tried": ["+3", "+2", "+1", "0", "−1"], "site": "3 of 6", "place_angstrom": [9.66, 8.83, 10.06], "the_host_cells_atoms_by_number_of_bonds_in_r2scan": {"Al": {"4": 30, "5": 18}, "N": {"4": 16}, "O": {"2": 2, "3": 42, "4": 4}}, "structure_before_relaxing_made_from_the_r2scan_host": {"lattice_angstrom": [[10.847, -0.147, 0.051], [-0.147, 10.408, 0.004], [0.052, 0.003, 10.588]], "positions_angstrom": {"Al1": [5.86, 2.33, 2.82], "Al2": [1.14, 2.17, 2.41], "Al3": [4.69, 9.88, 2.21], "Al4": [3.04, 9.25, 5.79], "Al5": [9.18, 1.27, 5.56], "Al6": [9.52, 7.9, 7.76], "Al7": [4.68, 2.75, 0.03], "Al8": [5.92, 0.43, 5.23], "Al9": [10.06, 4.05, 5.0], "Al10": [2.42, 0.37, 0.4], "Al11": [1.99, 4.56, 0.81], "Al12": [1.47, 9.47, 2.86], "Al13": [9.42, 0.14, 8.49], "Al14": [7.47, 4.76, 3.58], "Al15": [8.58, 6.96, 5.3], "Al16": [4.9, 5.18, 2.05], "Al17": [6.89, 4.05, 8.96], "Al18": [5.64, 7.98, 4.81], "Al19": [2.44, 7.37, 8.73], "Al20": [6.34, 5.87, 6.72], "Al21": [0.89, 0.47, 5.05], "Al22": [10.2, 4.46, 2.13], "Al23": [5.68, 1.52, 8.08], "Al24": [4.37, 9.82, 9.83], "Al25": [8.96, 5.16, 7.71], "Al26": [10.89, 2.48, 7.29], "Al27": [6.15, 7.39, 1.9], "Al28": [7.28, 9.1, 10.59], "Al29": [8.81, 2.18, 2.23], "Al30": [2.03, 5.33, 3.52], "Al31": [9.88, 5.41, 10.22], "Al32": [7.65, 1.55, 0.05], "Al33": [7.11, 3.13, 5.82], "Al34": [10.86, 2.39, 10.4], "Al35": [1.05, 7.64, 5.66], "Al36": [4.49, 4.1, 4.77], "Al37": [3.51, 6.43, 6.39], "Al38": [8.67, 9.84, 3.88], "Al39": [9.2, 7.65, 2.17], "Al40": [1.35, 4.98, 6.85], "Al41": [6.47, 8.73, 7.71], "Al42": [3.14, 1.87, 6.47], "Al43": [3.14, 7.53, 0.86], "Al44": [1.42, 9.88, 8.01], "Al45": [0.61, 7.22, 1.1], "Al46": [10.03, 10.27, 1.04], "Al47": [3.24, 3.97, 8.44], "Al48": [5.34, 6.79, 9.55], "N49": [9.84, 6.17, 1.33], "N50": [2.04, 6.25, 1.81], "N51": [10.41, 4.31, 6.87], "N52": [2.11, 8.34, 7.2], "N53": [4.8, 6.65, 0.9], "N54": [2.94, 9.36, 1.62], "N55": [2.71, 5.7, 8.02], "N56": [0.28, 4.31, 0.18], "N57": [7.26, 4.31, 7.17], "N58": [1.93, 5.99, 5.39], "N59": [0.84, 1.2, 0.79], "N60": [6.37, 2.37, 9.6], "N61": [6.18, 3.52, 4.22], "N62": [-0.07, 8.85, 1.8], "N63": [8.71, -0.05, 10.26], "N64": [1.57, 9.09, 4.64], "O65": [4.05, 1.11, 0.27], "O66": [1.88, 3.29, 7.37], "O67": [5.08, 3.45, 1.61], "O68": [7.68, 0.53, 4.61], "O69": [6.18, 9.21, 5.92], "O70": [4.01, 10.74, 5.91], "O71": [8.46, 3.96, 2.39], "O72": [9.21, 0.36, 2.44], "O73": [1.53, 0.82, 3.41], "O74": [4.01, 7.81, 5.34], "O75": [1.78, 0.65, 6.67], "O76": [6.71, 6.66, 5.12], "O77": [5.5, 5.04, 9.3], "O78": [10.02, 6.49, 8.78], "O79": [7.69, 8.11, 1.38], "O80": [3.37, 2.87, 5.1], "O81": [7.11, 1.71, 1.76], "O82": [9.13, 1.43, 7.29], "O83": [5.59, 9.62, 0.63], "O84": [3.95, 8.03, 9.59], "O85": [6.5, 5.83, 2.6], "O86": [10.93, 1.62, 8.85], "O87": [5.53, 8.53, 3.12], "O88": [6.33, 1.68, 6.46], "O89": [3.89, 5.17, 3.5], "O90": [9.89, 10.2, 5.06], "O91": [8.23, 9.2, 7.74], "O92": [0.24, 4.96, 3.65], "O93": [4.14, 2.42, 7.94], "O94": [1.62, 7.53, 10.26], "O95": [5.42, 7.16, 7.59], "O96": [10.42, 2.67, 2.74], "O97": [10.18, 7.5, 6.08], "O98": [-0.25, 9.47, 8.3], "O99": [6.72, 7.94, 9.44], "O100": [3.24, 3.76, 10.23], "O101": [8.67, 2.87, 5.01], "O102": [8.14, 6.7, 7.09], "O103": [2.55, 10.19, 9.34], "O104": [8.51, 4.61, 9.43], "O105": [8.79, 5.36, 4.62], "O106": [0.13, 2.18, 5.47], "O107": [5.47, 10.18, 8.47], "O108": [4.74, 5.15, 6.16], "O109": [8.63, 8.07, 3.82], "O110": [5.2, 0.76, 3.4], "O111": [9.16, 2.33, 0.44], "O112": [2.15, 3.59, 2.28], "Ag113": [9.66, 8.83, 10.06]}}, "gap_in_hse06_ev": 4.9, "gap_in_r2scan_ev": 3.96, "levels": [{"charges": "+3/+2", "above_valence_edge_in_hse06_ev": 1.61, "below_conduction_edge_in_hse06_ev": 3.29, "above_valence_edge_in_r2scan_ev": 0.73, "notes_on_hse06": ["Here a carrier lies mainly on the film's atoms beyond the defect's first neighbours at charge +3 and +2, in a trap that the film has anyway or that the defect made."]}, {"charges": "+2/+1", "above_valence_edge_in_hse06_ev": 0.77, "below_conduction_edge_in_hse06_ev": 4.12, "above_valence_edge_in_r2scan_ev": 0.13, "notes_on_hse06": ["Here a carrier lies mainly on the film's atoms beyond the defect's first neighbours at charge +2, in a trap that the film has anyway or that the defect made."]}, {"charges": "+1/0", "above_valence_edge_in_hse06_ev": 3.56, "below_conduction_edge_in_hse06_ev": 1.34, "above_valence_edge_in_r2scan_ev": 2.72}, {"charges": "0/−1", "above_valence_edge_in_hse06_ev": 3.49, "below_conduction_edge_in_hse06_ev": 1.41, "above_valence_edge_in_r2scan_ev": 2.77}, {"charges": "+3/+1", "above_valence_edge_in_hse06_ev": 1.19, "below_conduction_edge_in_hse06_ev": 3.71, "above_valence_edge_in_r2scan_ev": 0.43, "notes_on_hse06": ["Here a carrier lies mainly on the film's atoms beyond the defect's first neighbours at charge +3, in a trap that the film has anyway or that the defect made."]}, {"charges": "+1/−1", "above_valence_edge_in_hse06_ev": 3.52, "below_conduction_edge_in_hse06_ev": 1.37, "above_valence_edge_in_r2scan_ev": 2.75}], "vertical_levels": [{"from_charge": "+1", "to_charge": "0", "above_valence_edge_in_hse06_ev": 4.82, "below_conduction_edge_in_hse06_ev": 0.08}, {"from_charge": "0", "to_charge": "+1", "above_valence_edge_in_hse06_ev": 2.05, "below_conduction_edge_in_hse06_ev": 2.85}, {"from_charge": "0", "to_charge": "−1", "above_valence_edge_in_hse06_ev": 4.53, "below_conduction_edge_in_hse06_ev": 0.37}, {"from_charge": "−1", "to_charge": "0", "above_valence_edge_in_hse06_ev": 2.44, "below_conduction_edge_in_hse06_ev": 2.46}], "u_by_charge_in_hse06_ev": {"0": -0.08}, "states_in_hse06": [{"charge": "+3", "unpaired_electrons": 0, "carriers": "some trapped elsewhere in the film", "lowest_of_the_charges_tried_at_fermi_levels": "below 1.19 eV", "formation_energy_in_r2scan_ev": 0.02, "correction_included_in_hse06_ev": 2.39, "bonds_of_the_added_Ag": "O at 2.19, N at 2.29, O at 2.38, O at 2.39, Al at 2.50 Å", "new_bonds_between_anions": ["N58–O92 at 1.52 Å"], "trapped_pairs": [{"what": "two holes, in a new bond", "mainly_on": [{"atom": "N58", "from_the_added_atom_angstrom": 6.0, "bonds": "O at 1.52, Al at 1.88, Al at 1.93 Å"}, {"atom": "O92", "from_the_added_atom_angstrom": 6.1, "bonds": "N at 1.52, Al at 1.79, Al at 1.87 Å"}]}], "other_minima": [{"uncorrected_energy_over_this_in_hse06_ev": 0.22, "unpaired_electrons": 0}], "unpaired_electrons_tried_in_either_method": [0, 2], "starts": {"HSE06": 3, "r²SCAN": 17}, "largest_force_ev_per_angstrom": 0.031, "relaxed_positions_of_atoms_that_moved_over_0.15_angstrom": {"Al2": [1.06, 2.27, 2.49], "Al5": [9.13, 1.14, 5.61], "Al6": [9.45, 7.94, 7.62], "Al9": [10.17, 3.83, 4.92], "Al22": [9.78, 4.19, 1.58], "Al25": [8.95, 5.01, 7.56], "Al29": [8.69, 2.23, 2.83], "Al30": [2.27, 5.16, 3.36], "Al31": [10.03, 5.53, 10.02], "Al32": [7.73, 1.73, 0.24], "Al37": [3.88, 6.52, 6.72], "Al45": [0.64, 7.06, 1.26], "Al46": [9.99, 10.45, 1.18], "N56": [0.34, 4.34, 0.01], "N58": [1.6, 5.87, 5.27], "N63": [8.7, 0.12, 10.34], "O68": [7.68, 0.35, 4.66], "O71": [8.24, 3.94, 2.4], "O72": [9.36, 0.5, 2.67], "O74": [3.98, 7.65, 5.35], "O76": [6.75, 6.52, 5.09], "O77": [5.66, 5.14, 9.25], "O78": [10.18, 6.72, 8.74], "O81": [7.17, 1.68, 1.93], "O92": [0.76, 5.04, 4.32], "O94": [1.64, 7.38, 10.33], "O96": [10.43, 3.07, 2.97], "O98": [-0.29, 9.58, 8.1], "O101": [8.64, 2.66, 4.77], "O104": [8.63, 4.68, 9.33], "O105": [8.92, 5.23, 4.58], "O111": [9.26, 2.57, 0.63], "Ag113": [10.53, 8.59, 10.18]}}, {"charge": "+2", "unpaired_electrons": 1, "carriers": "some trapped elsewhere in the film", "formation_energy_in_r2scan_ev": 0.74, "correction_included_in_hse06_ev": 1.29, "bonds_of_the_added_Ag": "O at 2.26, O at 2.33, N at 2.40, O at 2.52, N at 2.54 Å", "atoms_with_most_spin": [{"atom": "N58", "spin": 0.79, "from_the_added_atom_angstrom": 6.0, "bonds": "Al at 1.90, Al at 1.92, Al at 2.01 Å"}], "other_minima": [{"uncorrected_energy_over_this_in_hse06_ev": 1.81, "unpaired_electrons": 1}], "unpaired_electrons_tried_in_either_method": [1], "starts": {"HSE06": 2, "r²SCAN": 15}, "largest_force_ev_per_angstrom": 0.034, "relaxed_positions_of_atoms_that_moved_over_0.15_angstrom": {"Al6": [9.45, 7.91, 7.62], "Al37": [3.85, 6.55, 6.7], "Al45": [0.67, 7.15, 1.23], "Al46": [10.02, 10.41, 1.12], "N58": [1.75, 5.96, 5.28], "O98": [-0.28, 9.52, 8.12], "Ag113": [10.18, 8.42, 10.18]}}, {"charge": "+1", "unpaired_electrons": 0, "carriers": "on or beside the defect", "lowest_of_the_charges_tried_at_fermi_levels": "above 1.19 eV and below 3.52 eV", "formation_energy_in_r2scan_ev": 0.88, "correction_included_in_hse06_ev": 0.51, "bonds_of_the_added_Ag": "O at 2.25, O at 2.32, N at 2.39, O at 2.54, N at 2.56 Å", "unpaired_electrons_tried_in_either_method": [0, 2], "starts": {"HSE06": 1, "r²SCAN": 12}, "largest_force_ev_per_angstrom": 0.037, "relaxed_positions_of_atoms_that_moved_over_0.15_angstrom": {"Al6": [9.47, 7.91, 7.61], "Al45": [0.67, 7.14, 1.22], "O98": [-0.27, 9.53, 8.12], "Ag113": [10.21, 8.41, 10.18]}}, {"charge": "0", "unpaired_electrons": 1, "carriers": "on or beside the defect", "formation_energy_in_r2scan_ev": 3.6, "bonds_of_the_added_Ag": "O at 2.30, O at 2.37, Al at 2.46, Al at 2.75, Al at 2.81, Al at 2.93 Å", "atoms_with_most_spin": [{"atom": "Ag113", "spin": 0.26}, {"atom": "Al46", "spin": 0.2, "from_the_added_atom_angstrom": 2.5, "bonds": "O at 1.75, N at 1.87, N at 1.90, Ag at 2.46 Å"}, {"atom": "N62", "spin": 0.14, "from_the_added_atom_angstrom": 2.8, "bonds": "Al at 1.90, Al at 1.90, Al at 1.90, Al at 1.96 Å"}, {"atom": "N63", "spin": 0.14, "from_the_added_atom_angstrom": 2.8, "bonds": "Al at 1.77, Al at 1.79, Al at 1.81 Å"}], "unpaired_electrons_tried_in_either_method": [1], "starts": {"HSE06": 1, "r²SCAN": 12}, "largest_force_ev_per_angstrom": 0.02, "relaxed_positions_of_atoms_that_moved_over_0.15_angstrom": {"Al6": [9.47, 7.86, 7.57], "Al12": [1.62, 9.45, 2.99], "Al13": [9.14, 0.06, 8.28], "Al44": [1.33, 10.04, 8.04], "Al45": [0.66, 7.17, 1.27], "Al46": [10.34, 10.18, 1.33], "Al47": [3.44, 4.13, 8.45], "N62": [0.08, 8.75, 2.14], "N63": [8.19, 0.06, 9.82], "N64": [1.64, 9.16, 4.76], "O66": [1.99, 3.38, 7.31], "O77": [5.33, 5.03, 9.11], "O86": [11.18, 1.67, 8.84], "O91": [8.14, 9.1, 7.48], "O98": [-0.37, 9.55, 8.05], "Ag113": [10.01, 8.5, 10.17]}}, {"charge": "−1", "unpaired_electrons": 0, "carriers": "on or beside the defect", "lowest_of_the_charges_tried_at_fermi_levels": "above 3.52 eV", "formation_energy_in_r2scan_ev": 6.37, "correction_included_in_hse06_ev": -0.11, "bonds_of_the_added_Ag": "O at 2.33, O at 2.38, Al at 2.40, Al at 2.73, Al at 2.80, Al at 2.86 Å", "unpaired_electrons_tried_in_either_method": [0], "starts": {"HSE06": 1, "r²SCAN": 11}, "largest_force_ev_per_angstrom": 0.02, "relaxed_positions_of_atoms_that_moved_over_0.15_angstrom": {"Al4": [3.08, 9.33, 5.95], "Al6": [9.47, 7.86, 7.54], "Al12": [1.63, 9.45, 3.02], "Al13": [9.08, 0.05, 8.25], "Al29": [8.83, 2.07, 2.09], "Al32": [7.52, 1.63, -0.08], "Al44": [1.29, 10.08, 8.06], "Al45": [0.64, 7.19, 1.29], "Al46": [10.35, 10.07, 1.28], "Al47": [3.48, 4.16, 8.45], "N52": [2.02, 8.48, 7.29], "N60": [6.22, 2.52, 9.62], "N62": [0.13, 8.72, 2.24], "N63": [7.92, 0.15, 9.62], "N64": [1.67, 9.19, 4.79], "O66": [2.0, 3.4, 7.3], "O75": [1.76, 0.8, 6.7], "O77": [5.29, 5.06, 9.08], "O82": [9.29, 1.46, 7.24], "O86": [11.23, 1.65, 8.84], "O91": [8.13, 9.07, 7.43], "O97": [10.19, 7.47, 5.93], "O98": [-0.4, 9.56, 7.98], "O102": [8.2, 6.61, 6.98], "O107": [5.25, 10.18, 8.39], "O111": [9.16, 2.14, 0.32], "Ag113": [9.97, 8.48, 10.12]}}]}